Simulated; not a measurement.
{"formula": "Ba", "space_group": "Im-3m", "property": "relaxed structure and ground state", "method": {"name": "optB88-vdW", "program": "VASP 6.6.1", "in_general": "The crystal is relaxed with density functional theory in VASP, a plane-wave PAW code, using optB88-vdW, a nonlocal van der Waals functional, with spin. DFT starts from a learned potential's guess (PET-MAD or PET-OMat) where that lies near the starting structure, and from the starting structure too where the guess goes far. A few collinear magnetic orders are tried wherever a moment survives, and the relaxation keeps the starting symmetry unless such an order lowers it. All this is at 0 K, for perfectly ordered crystals, without zero-point energy, spin–orbit coupling or a Hubbard U. VASP gives the energies, forces and stresses, and our own optimiser moves the atoms and the cell, with the stress corrected for the finite cutoff."}, "values": {"volume_Å3_per_atom": 58.92, "density_g_per_cm3": 3.87, "formation_energy_eV_per_atom": 0.0, "band_gap_eV": 0.0, "magnetic_order": "none"}, "structure": {"cell": {"a": 4.903}, "sites": [["Ba", "2a", 0, 0, 0]], "relaxed_in": "optB88-vdW", "starting_structure": "a measured one from the Crystallography Open Database", "before_relaxation": {"space_group": "Im-3m", "cell": {"a": 5.025}, "sites": [["Ba", "2a", 0, 0, 0]]}}, "measured": ["Measured at 300 K: a = 5.025 Å (Wyckoff, Crystal Structures, volume 1, 1963; COD 9008529). The relaxed volume is 7.1% smaller."], "notes_on_the_results": {"notes": ["Relaxed Ba: space group Im-3m, 1 atom in the primitive cell, 58.92 Å³ per atom, 3.87 g/cm³", "Neighbours: Ba has 14 Ba (8 at 4.25 and 6 at 4.90 Å).", "Formation energy: 0.000 eV per atom, from bcc Ba (space group Im-3m).", "Magnetism: no moments survive from a start with parallel spins.", "Band gap (optB88-vdW): none, so it is a metal. The density of states at the Fermi level, averaged over about 0.1 eV, is 1.23 per eV per atom."]}, "run_times": {"this_calculation": ["VASP, optB88-vdW single point (1 atom, 5×5×5 k-mesh, spin-polarised, light settings): 16 s on 16 vCPUs (AMD EPYC).", "The learned potential PET-OMat, finite-difference Hessian to precondition DFT's relaxation, 2 runs (1 atom): 9 to 10 s each on 4 vCPUs (AMD EPYC).", "VASP, optB88-vdW relaxation, 2 runs (1 atom): 41 s (13×13×13 k-mesh, 3 steps) and 44 s (9×9×9 k-mesh, 4 steps) on 16 vCPUs (AMD EPYC).", "VASP, optB88-vdW single point with band energies (1 atom, 9×9×9 k-mesh, bands at 96 k-points): 18 s on 16 vCPUs (AMD EPYC).", "Together these used 33 vCPU-minutes."]}}